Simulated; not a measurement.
{"formula": "SiSe2", "space_group": "Ibam", "property": "the band gap in LAK, TASK, mTASK or HLE17, semilocal stand-ins for a hybrid", "method": {"name": "a meta-GGA made for gaps, starting from the crystal as relaxed in r²SCAN+rVV10", "program": "VASP 6.6.1", "settings": {"functional": "LAK"}, "run_in": "LAK", "in_general": "Each meta-GGA is self-consistent on the ground state's structure and magnetic order, without spin–orbit coupling. In our tests against measured gaps, mean errors for s–p semiconductors and wide-gap insulators were: TASK +0.1 and −0.5 eV, mTASK +0.4 and +0.5, LAK −0.2 and −2.4, HLE17 −0.3 and −1.7, and r²SCAN −0.6 and −2.5. All were low for oxides with empty d shells, and TASK averaged −0.7 in oxides and fluorides. VASP gives the levels, and our own scripts find the band edges. Any check in GPAW calls Libxc through a wrapper of our own for LAK and HLE17, and makes some of its PAW files afresh."}, "structure": {"cell": {"a": 5.999, "b": 9.57, "c": 5.849}, "sites": [["Si", "4a", 0, 0, 0.25], ["Se", "8j", 0.2146, 0.1244, 0]], "relaxed_in": "r²SCAN+rVV10", "starting_structure": "a measured one from the Crystallography Open Database"}, "values": {"band_gap_in_LAK_in_eV": 2.21, "excess_of_the_least_direct_gap_over_the_band_gap_in_LAK_in_eV": 0.21}, "notes_on_the_results": {"notes": ["Band gap in LAK, by VASP, on the structure that r²SCAN+rVV10 gave: 2.21 eV, indirect, from a point near k = (0.6, 0, 0) to the zone-boundary point k = (0, 1, 0). The least direct gap is 2.42 eV, at the zone-boundary point k = (0, 1, 0). Here k is in the reciprocal axes of the conventional cell.", "Band gap in r²SCAN+rVV10 itself, by our DFT code in the ground state: 2.01 eV, indirect, from a point near k = (0.6, 0, 0) to the zone-boundary point k = (0, 1, 0)."]}, "run_times": {"this_calculation": ["VASP, LAK ground state and band-edge search (6 atoms, 72 k-points): 57 s on 16 vCPUs (Intel Xeon)."]}}